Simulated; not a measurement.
{"formula": "Mn5CrO8", "space_group": "C2/m", "property": "shifts of the vibrations at Γ with pressure", "method": {"name": "harmonic modes at Γ, from force constants by displacements in r²SCAN+U, in cells with 2% less and more volume, with the shape and atoms relaxed, in the same magnetic order", "program": "The DFT code, with our own scripts for the modes and their slopes", "known_error": "We haven't tested a magnet's slopes against measurement, but in 14 insulators without moments, half of 62 measured slopes, all under 10 cm⁻¹ per GPa, were met within 0.4."}, "notes": ["A Grüneisen parameter is −d ln ν/d ln V, and a slope is that times the frequency over the bulk modulus, both at zero pressure and 0 K.", "In our tests, two codes' Grüneisen parameters differed by up to 0.15 for lines above 170 cm⁻¹, and mostly by up to 0.4 for those from 90 to 150, and none under 90 was compared. For a line near 90 cm⁻¹ that pressure softens fast, they were −5.9 and −4.4.", "Polar modes are taken at their transverse frequencies.", "The magnetic order lowers the symmetry, and so splits some lines. Their means are given.", "The cell's angles change too, so the axes' changes needn't add up to the volume's.", "The remaining notes are on the crystal's structure and ground state.", "In our tests on oxides, the gap in r²SCAN with a U missed measured ones by 0.5 eV on average, and was about as often too wide as too narrow.", "r²SCAN+U can choose the wrong magnetic order, or give one to a crystal that really has none."], "caution": "The crystal's structure or ground state is in some doubt; see the notes after the results.", "structure": {"cell": {"a": 10.77, "b": 5.831, "c": 5.86, "beta": 122.26}, "sites": [["Mn", "2a", 0, 0, 0], ["Mn", "4f", 0.25, 0.25, 0.5], ["Mn", "4i", 0.3718, 0, 0.1162], ["Cr", "2c", 0, 0, 0.5], ["O", "4i", 0.2238, 0, 0.6999], ["O", "4i", 0.2486, 0, 0.2841], ["O", "8j", 0.0056, 0.2236, 0.2495]], "relaxed_in": "r²SCAN+U (U = 1.7 eV on Mn and 1 eV on Cr)", "starting_structure": "a calculated one from the Materials Project"}, "values": {"highest_mode_slope_cm-1_per_GPa": 4.1, "highest_mode_gruneisen_parameter": 1.02, "least_gruneisen_parameter_of_modes_from_50_cm-1": -0.5, "modes": [{"frequency_cm-1": 140, "symmetry": "Au", "allowed_in": "infrared", "gruneisen_parameter": -0.3, "slope_cm-1_per_GPa": -0.3, "kinetic_energy_and_motion": "Mn 80%, O 15%"}, {"frequency_cm-1": 147, "symmetry": "Bu", "allowed_in": "infrared", "gruneisen_parameter": -0.5, "slope_cm-1_per_GPa": -0.4, "kinetic_energy_and_motion": "Mn 62%, O 21%, Cr 17%"}, {"frequency_cm-1": 172, "symmetry": "Bg", "allowed_in": "Raman", "gruneisen_parameter": 0.02, "slope_cm-1_per_GPa": 0.0, "kinetic_energy_and_motion": "Mn 73%, O 27%"}, {"frequency_cm-1": 172, "symmetry": "Au", "allowed_in": "infrared", "gruneisen_parameter": 0.16, "slope_cm-1_per_GPa": 0.2, "kinetic_energy_and_motion": "Mn 86%"}, {"frequency_cm-1": 175, "symmetry": "Bu", "allowed_in": "infrared", "gruneisen_parameter": 0.51, "slope_cm-1_per_GPa": 0.6, "kinetic_energy_and_motion": "Mn 82%"}, {"frequency_cm-1": 178, "symmetry": "Ag", "allowed_in": "Raman", "gruneisen_parameter": 1.11, "slope_cm-1_per_GPa": 1.2, "kinetic_energy_and_motion": "Mn 89%"}, {"frequency_cm-1": 185, "symmetry": "Ag", "allowed_in": "Raman", "gruneisen_parameter": 0.96, "slope_cm-1_per_GPa": 1.1, "kinetic_energy_and_motion": "Mn 84%, O 16%"}, {"frequency_cm-1": 195, "symmetry": "Bu", "allowed_in": "infrared", "gruneisen_parameter": 0.91, "slope_cm-1_per_GPa": 1.1, "kinetic_energy_and_motion": "Mn 80%"}, {"frequency_cm-1": 212, "symmetry": "Au", "allowed_in": "infrared", "gruneisen_parameter": -0.34, "slope_cm-1_per_GPa": -0.5, "kinetic_energy_and_motion": "Mn 59%, O 21%, Cr 20%"}, {"frequency_cm-1": 224, "symmetry": "Bu", "allowed_in": "infrared", "gruneisen_parameter": 2.25, "slope_cm-1_per_GPa": 3.2, "kinetic_energy_and_motion": "Mn 72%, Cr 17%"}, {"frequency_cm-1": 241, "symmetry": "Bg", "allowed_in": "Raman", "gruneisen_parameter": -0.27, "slope_cm-1_per_GPa": -0.4, "kinetic_energy_and_motion": "O 81%, Mn 19%"}, {"frequency_cm-1": 269, "symmetry": "Au", "allowed_in": "infrared", "gruneisen_parameter": 1.77, "slope_cm-1_per_GPa": 3.0, "kinetic_energy_and_motion": "Mn 61%, O 39%"}, {"frequency_cm-1": 277, "symmetry": "Bu", "allowed_in": "infrared", "gruneisen_parameter": 1.99, "slope_cm-1_per_GPa": 3.4, "kinetic_energy_and_motion": "O 52%, Mn 42%; stretches Mn–O"}, {"frequency_cm-1": 285, "symmetry": "Au", "allowed_in": "infrared", "gruneisen_parameter": 0.59, "slope_cm-1_per_GPa": 1.1, "kinetic_energy_and_motion": "Mn 58%, Cr 28%"}, {"frequency_cm-1": 303, "symmetry": "Ag", "allowed_in": "Raman", "gruneisen_parameter": 1.5, "slope_cm-1_per_GPa": 2.8, "kinetic_energy_and_motion": "O 94%; stretches Mn–O"}, {"frequency_cm-1": 327, "symmetry": "Ag", "allowed_in": "Raman", "gruneisen_parameter": 1.36, "slope_cm-1_per_GPa": 2.8, "kinetic_energy_and_motion": "O 93%; stretches Mn–O"}, {"frequency_cm-1": 343, "symmetry": "Bu", "allowed_in": "infrared", "gruneisen_parameter": 1.34, "slope_cm-1_per_GPa": 2.9, "kinetic_energy_and_motion": "Mn 34%, O 34%, Cr 32%"}, {"frequency_cm-1": 349, "symmetry": "Bg", "allowed_in": "Raman", "gruneisen_parameter": 1.02, "slope_cm-1_per_GPa": 2.2, "kinetic_energy_and_motion": "O 100%"}, {"frequency_cm-1": 375, "symmetry": "Bu", "allowed_in": "infrared", "gruneisen_parameter": 1.17, "slope_cm-1_per_GPa": 2.7, "kinetic_energy_and_motion": "O 56%, Mn 42%"}, {"frequency_cm-1": 381, "symmetry": "Bu", "allowed_in": "infrared", "gruneisen_parameter": 1.03, "slope_cm-1_per_GPa": 2.5, "kinetic_energy_and_motion": "Mn 53%, Cr 26%, O 21%"}, {"frequency_cm-1": 386, "symmetry": "Au", "allowed_in": "infrared", "gruneisen_parameter": 1.57, "slope_cm-1_per_GPa": 3.8, "kinetic_energy_and_motion": "O 57%, Mn 32%"}, {"frequency_cm-1": 407, "symmetry": "Bg", "allowed_in": "Raman", "gruneisen_parameter": 0.65, "slope_cm-1_per_GPa": 1.6, "kinetic_energy_and_motion": "O 100%"}, {"frequency_cm-1": 430, "symmetry": "Bu", "allowed_in": "infrared", "gruneisen_parameter": 1.6, "slope_cm-1_per_GPa": 4.3, "kinetic_energy_and_motion": "O 51%, Cr 25%, Mn 23%; stretches Cr–O"}, {"frequency_cm-1": 432, "symmetry": "Ag", "allowed_in": "Raman", "gruneisen_parameter": 1.6, "slope_cm-1_per_GPa": 4.3, "kinetic_energy_and_motion": "O 94%"}, {"frequency_cm-1": 448, "symmetry": "Au", "allowed_in": "infrared", "gruneisen_parameter": 1.17, "slope_cm-1_per_GPa": 3.3, "kinetic_energy_and_motion": "O 78%; stretches Mn–O"}, {"frequency_cm-1": 456, "symmetry": "Bu", "allowed_in": "infrared", "gruneisen_parameter": 1.19, "slope_cm-1_per_GPa": 3.4, "kinetic_energy_and_motion": "O 63%, Cr 23%; stretches Cr–O"}, {"frequency_cm-1": 459, "symmetry": "Ag", "allowed_in": "Raman", "gruneisen_parameter": 2.0, "slope_cm-1_per_GPa": 5.7, "kinetic_energy_and_motion": "O 95%; stretches Mn–O"}, {"frequency_cm-1": 478, "symmetry": "Au", "allowed_in": "infrared", "gruneisen_parameter": 1.19, "slope_cm-1_per_GPa": 3.5, "kinetic_energy_and_motion": "O 78%, Mn 22%; stretches Mn–O"}, {"frequency_cm-1": 478, "symmetry": "Bu", "allowed_in": "infrared", "gruneisen_parameter": 1.06, "slope_cm-1_per_GPa": 3.2, "kinetic_energy_and_motion": "O 71%, Mn 27%"}, {"frequency_cm-1": 499, "symmetry": "Bg", "allowed_in": "Raman", "gruneisen_parameter": 1.42, "slope_cm-1_per_GPa": 4.4, "kinetic_energy_and_motion": "O 94%; stretches Mn–O"}, {"frequency_cm-1": 505, "symmetry": "Au", "allowed_in": "infrared", "gruneisen_parameter": 1.13, "slope_cm-1_per_GPa": 3.6, "kinetic_energy_and_motion": "O 85%; stretches Mn–O"}, {"frequency_cm-1": 557, "symmetry": "Bg", "allowed_in": "Raman", "gruneisen_parameter": 1.08, "slope_cm-1_per_GPa": 3.8, "kinetic_energy_and_motion": "O 99%; stretches Mn–O"}, {"frequency_cm-1": 558, "symmetry": "Ag", "allowed_in": "Raman", "gruneisen_parameter": 0.87, "slope_cm-1_per_GPa": 3.0, "kinetic_energy_and_motion": "O 100%"}, {"frequency_cm-1": 561, "symmetry": "Bu", "allowed_in": "infrared", "gruneisen_parameter": 1.37, "slope_cm-1_per_GPa": 4.8, "kinetic_energy_and_motion": "O 79%, Mn 17%; stretches Mn–O"}, {"frequency_cm-1": 588, "symmetry": "Au", "allowed_in": "infrared", "gruneisen_parameter": 1.19, "slope_cm-1_per_GPa": 4.4, "kinetic_energy_and_motion": "O 74%, Mn 18%; stretches Mn–O"}, {"frequency_cm-1": 591, "symmetry": "Bu", "allowed_in": "infrared", "gruneisen_parameter": 1.18, "slope_cm-1_per_GPa": 4.4, "kinetic_energy_and_motion": "O 79%, Mn 19%; stretches Mn–O"}, {"frequency_cm-1": 595, "symmetry": "Ag", "allowed_in": "Raman", "gruneisen_parameter": 1.03, "slope_cm-1_per_GPa": 3.8, "kinetic_energy_and_motion": "O 98%; stretches Mn–O"}, {"frequency_cm-1": 629, "symmetry": "Bu", "allowed_in": "infrared", "gruneisen_parameter": 1.14, "slope_cm-1_per_GPa": 4.5, "kinetic_energy_and_motion": "O 88%; stretches Mn–O"}, {"frequency_cm-1": 642, "symmetry": "Ag", "allowed_in": "Raman", "gruneisen_parameter": 1.02, "slope_cm-1_per_GPa": 4.1, "kinetic_energy_and_motion": "O 100%; stretches Mn–O"}], "bulk_modulus_GPa": 160, "percent_change_of_axes_for_1_percent_of_volume": {"a": 0.38, "b": 0.28, "c": 0.29}}, "ground_state": {"method": "r²SCAN+U", "program": "dft", "energy_above_hull_meV_per_atom": 12, "magnetic_order": "antiferromagnetic", "kind_of_order_is_decided_in_this_method": false}, "notes_on_the_results": {"notes": ["A separate calculation of its harmonic spectrum, by frozen waves, found no imaginary mode at its own wavevectors.", "The remaining notes are on the crystal's structure and ground state.", "The magnetic order is undecided, since the lowest states are too close to rank with confidence.", "The gap depends on the order: in r²SCAN+U and on the same k-points, another state, with a net moment of 1.0 μB per formula unit, has a gap that is 0.16 eV narrower."]}, "run_times": {"this_property": ["r²SCAN+U relaxation in a fixed cell, 7 runs (28 atoms, 140 k-points, spin-polarised): from 52 s (2 steps) to 1.9 min (4 steps) on 16 vCPUs (AMD EPYC), summing to 9.7 min.", "r²SCAN+U finite-difference Γ-point phonons with their ground state, 3 runs (28 atoms, 72 k-points, spin-polarised): 29 to 54 min each on 16 vCPUs (Intel Xeon), summing to 2.1 h.", "Together these used 36 vCPU-hours."]}}